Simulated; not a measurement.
{"formula": "C7H7ClO2S", "space_group": "P2_1/c", "property": "band gap", "method": {"name": "HSE06, without phonons or spin–orbit coupling, but for the values that name the coupling", "program": "dft", "known_error": "In our tests on crystals of molecules or rare-gas atoms, HSE06's gap was 2 to 4.6 eV narrower than our G₀W₀'s and 3.8 narrower than one measured band gap, though 0.3 above one edge of absorption."}, "notes": ["Coordinates of k are in the reciprocal axes of the conventional cell."], "structure": {"cell": {"a": 10.078, "b": 5.578, "c": 14.778, "beta": 113.92}, "sites": [["C", "4e", 0.0765, 0.1858, 0.3848], ["C", "4e", 0.0783, 0.2179, 0.632], ["C", "4e", 0.1368, 0.0229, 0.6987], ["C", "4e", 0.1533, 0.5541, 0.9113], ["C", "4e", 0.18, 0.1121, 0.1396], ["C", "4e", 0.2816, 0.0493, 0.7571], ["C", "4e", 0.2932, 0.534, 1.0016], ["H", "4e", 0.049, 0.25, 0.445], ["H", "4e", 0.1437, 0.182, 0.8691], ["H", "4e", 0.1664, 0.5502, 0.5971], ["H", "4e", 0.1724, 0.6194, 0.8477], ["H", "4e", 0.2748, 0.4982, 0.068], ["H", "4e", 0.3519, 0.5696, 0.3138], ["H", "4e", 0.3627, 0.1037, 0.4916], ["O", "4e", 0.0535, 0.6633, 0.204], ["O", "4e", 0.0634, 0.7267, 0.9332], ["S", "4e", 0.3454, 0.1865, 0.2303], ["Cl", "4e", 0.3931, 0.6884, 0.5232]], "relaxed_in": "r²SCAN+rVV10", "starting_structure": "a measured one from the Crystallography Open Database"}, "values": {"band_gap_eV": 4.81, "gap_type": "direct", "valence_top_at": "Γ", "conduction_bottom_at": "Γ", "least_direct_gap_eV": 4.81, "band_gap_with_spin_orbit_eV": 4.81}, "ground_state": {"method": "r²SCAN+rVV10", "program": "dft", "energy_above_hull_meV_per_atom": 286, "band_gap_eV": 3.95, "magnetic_order": "none"}, "notes_on_the_results": {"notes": ["The valence bands are as high at a point near k = (0, 0.17, 0), to within 0.01 eV.", "Spin–orbit coupling doesn't change the gap in r²SCAN on this structure, and so is taken not to change HSE06's.", "The remaining notes are on the crystal's structure and ground state.", "Its volume ends 7% smaller than in the measured structure from which it began. The calculation leaves out thermal and zero-point expansion."]}, "run_times": {"this_property": ["HSE06 single point with band energies (72 atoms, 8 k-points, bands at 5 k-points): 57 s on 32 vCPUs (Intel Xeon).", "r²SCAN single point, 2 runs (72 atoms): 11 s (12 k-points) and 43 s (60 k-points) on 16 vCPUs (Intel Xeon).", "r²SCAN single point with band energies, 3 runs (72 atoms, 12 k-points): from 7 s (bands at 8 k-points) to 31 s (bands at 43 k-points) on 16 vCPUs, summing to 55 s.", "r²SCAN+SOC single point with band energies (72 atoms, 12 k-points, with a search for the band edges over many further k-points): 52 s on 16 vCPUs (Intel Xeon).", "Together these used 73 vCPU-minutes.", "Of these, the runs added for a study of the band edges with spin–orbit coupling (methods run: r²SCAN, r²SCAN+SOC) used 43 vCPU-minutes.", "A calculation may also rest on runs that weren't added for it."]}}